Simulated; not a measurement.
{"material": "amorphous Ta₆₉Al₂₆Ga₅ oxide", "nominal_atomic_percent": {"Al": 8.15, "Ga": 1.57, "O": 68.65, "Ta": 21.63}, "how_its_cells_were_made": "The learned potential PET-MAD-S 1.6 cooled 6 melts of about 102 atoms (starting temperature 4100 to 4500 K) at 89 to 98 K/ps, with its pressure corrected to DFT's, to 45% of their starting temperature, and then to 300 K in a few ps. VASP, in r²SCAN+rVV10 without spin, then relaxed each glass's atoms and volume at 0 K. Springs kept the hot anions from pairing. So fast a quench leaves more disorder than a real glass has, and the composition may really crystallise or unmix.", "cell": "Number 6 of 6. One cell's values scatter about the glass's.", "atoms_in_the_cell": {"Al": 8, "Ga": 2, "O": 70, "Ta": 22}, "structure": {"method": "A learned potential's quench, last relaxed in r²SCAN+rVV10 by our DFT code.", "cubic_cell_side_angstrom": 11.064, "positions_angstrom": {"Al": [[8.89, 5.85, 1.54], [10.25, 10.88, 7.89], [7.32, 4.11, 4.04], [10.95, 8.85, 9.53], [3.0, 8.19, 5.8], [6.48, 1.54, 6.8], [6.23, 7.69, 1.08], [8.94, 3.11, 8.27]], "Ga": [[5.32, 2.31, 2.22], [5.2, 7.83, 7.51]], "O": [[2.32, 2.03, 6.2], [2.78, 0.75, 1.49], [1.6, 2.87, 8.36], [4.18, 3.09, 9.54], [3.99, 2.27, 3.53], [10.13, 7.47, 8.74], [4.76, 8.52, 5.65], [9.44, 9.91, 9.29], [6.9, 2.68, 3.07], [8.8, 10.29, 7.01], [7.92, 7.61, 1.73], [5.64, 7.36, 2.76], [9.52, 6.42, 6.1], [0.14, 8.83, 5.53], [2.18, 7.54, 4.35], [7.26, 7.96, 9.36], [3.86, 4.22, 7.0], [8.26, 5.76, 10.98], [11.03, 9.63, 2.93], [3.28, 0.63, 8.48], [6.83, 8.6, 6.96], [0.27, 0.37, 6.46], [7.23, 9.18, 4.29], [3.37, 5.77, 9.65], [3.09, 9.91, 10.64], [1.95, 0.22, 4.27], [4.22, 5.81, 4.49], [10.29, 3.85, 7.25], [5.76, 9.4, 0.82], [7.46, 0.12, 2.64], [8.46, 5.17, 8.35], [7.84, 5.45, 3.01], [5.62, 6.48, 11.03], [10.34, 6.83, 1.58], [6.72, 6.43, 5.17], [6.96, 10.81, 9.83], [0.85, 6.39, 6.66], [7.44, 2.57, 7.69], [3.36, 6.06, 1.67], [1.17, 3.09, 2.65], [6.1, 4.44, 9.77], [1.65, 8.03, 9.1], [9.31, 3.35, 9.98], [6.19, 3.92, 5.38], [4.7, 10.82, 4.73], [2.5, 9.58, 6.72], [9.41, 7.63, 3.9], [0.72, 10.25, 8.72], [5.34, 0.74, 1.22], [2.74, 3.66, 0.35], [4.32, 8.91, 8.63], [0.22, 2.76, 5.08], [4.73, 1.79, 6.51], [0.03, 8.95, 0.21], [9.65, 0.23, 4.52], [7.07, 0.84, 5.25], [8.83, 3.29, 4.49], [9.71, 4.21, 1.65], [11.03, 5.36, 3.94], [3.49, 8.94, 2.32], [8.65, 9.85, 0.86], [3.41, 6.88, 6.95], [7.99, 1.61, 0.49], [0.23, 1.91, 0.21], [10.06, 1.59, 8.13], [5.2, 3.83, 1.28], [9.77, 1.92, 2.56], [0.68, 5.35, 8.93], [6.28, 10.9, 7.38], [5.85, 6.12, 7.7]], "Ta": [[2.71, 9.92, 8.57], [3.7, 7.06, 3.07], [7.48, 7.34, 3.8], [1.83, 2.32, 1.12], [9.56, 2.65, 0.55], [10.94, 6.97, 5.01], [7.16, 10.94, 0.63], [3.93, 10.28, 1.12], [10.01, 8.66, 1.64], [8.25, 1.28, 3.76], [2.16, 6.39, 8.43], [10.58, 3.55, 3.58], [4.53, 4.66, 10.83], [5.12, 5.26, 6.06], [3.5, 1.19, 4.92], [10.21, 5.87, 7.83], [3.45, 2.51, 7.96], [0.42, 2.31, 6.96], [7.15, 6.0, 9.55], [6.19, 9.95, 5.63], [0.26, 10.48, 4.67], [7.68, 9.68, 8.45]]}}, "density": {"method": "The volume that VASP's r²SCAN+rVV10 gave after the learned potential's quench.", "known_error": "It was 4% from the measured density (root mean square) in 45 oxide glasses and dense films.", "g_per_cm3": 6.69}, "thermal_conductivity": {"method": "Calculated by the harmonic theory of Allen and Feldman, in r²SCAN+rVV10 without spin, by our plane-wave PAW DFT code. That relaxed the cell's atoms again at its volume, to 0.003 eV/Å, and found its force constants by perturbation theory, at 500 eV and Γ. They were interpolated to 4×4×4 wavevectors, with the long-ranged forces of the Born charges. A mode's diffusivity sums its couplings to the others by the heat flux, and we gave that sum's delta function a Gaussian's standard deviation of 1.2 meV, which is four spacings of the lower half of the modes. The modes have Bose–Einstein statistics, and the structure is frozen at every temperature. Anharmonicity, the long free paths of sound waves, any electrons' heat and a film's interfaces are left out.", "known_error": "It usually reads low, and it failed its check on films. For about 55 bulk oxide glasses at room temperature, it gave a median 0.8 of the measured value, and 0.65 to 1.1 for eight in ten. About a quarter of those were measured as diffusivities, which we multiplied by our own heat capacities. For 19 oxide and nitride films the median was 0.8 too, but that range was 0.5 to 1.6, and it predicted the changes between one laboratory's films no better than assuming none. In–Zn and In–Ga–Zn oxides read 0.45 to 0.75, and no oxide of Hf or Zr could be checked. Other temperatures are nearly unchecked, and the cold values can be much lower still, as Si₃N₄'s was at 100 K.", "cautions": ["Some of these results are doubtful; see the notes after them."], "at_300_k_w_per_m_k": 0.684, "along_x_y_and_z_at_300_k_w_per_m_k": [0.65, 0.756, 0.646], "by_temperature_w_per_m_k": {"100 K": 0.356, "150 K": 0.479, "200 K": 0.568, "250 K": 0.634, "300 K": 0.684, "400 K": 0.751, "500 K": 0.791, "600 K": 0.816}, "notes_on_the_results": {"cautions": ["In this cell, some interpolated modes away from Γ are imaginary, and are left out."]}}, "dielectric_response": {"method": "Perturbation theory in r²SCAN+rVV10 by our DFT code, on a shifted 2×2×2 mesh, with the ions' part from the harmonic modes at Γ. One soft mode can dominate that part in a cell.", "known_error": "These weren't themselves checked against measurements. In 356 oxide cells both constants were a median 2% above those of a method in VASP, whose static constant erred by about 25% against measured oxides. That one was 1.6 to 1.8 times too high for five of nine films with much La or Zr, and only 0.4 to 0.6 of the four highest measured constants, those of Nb₂O₅, SrTa₂O₆, LaLuO₃ and a bismuth borate.", "electronic_dielectric_constant": 3.91, "static_dielectric_constant": 19.5, "mean_born_charges_e": {"Al": 3.08, "Ga": 3.19, "O": -2.3, "Ta": 5.92}}, "run_times": ["r²SCAN+rVV10 relaxation, perturbation theory with a field and Allen–Feldman sums in our DFT code (102 atoms): 651 s on 16 vCPUs (AMD EPYC)."]}